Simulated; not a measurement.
{"material": "amorphous SiO₂/largely crystalline HfO₂ with an oxide layer of 50% Tm and 50% Zr", "family": "dipole layers between amorphous silica and largely crystalline hafnia", "design": {"dopant": "Tm", "codopant": "Zr", "share": 50}, "added_cations_1e14_per_cm2": {"Tm": 3.63, "Zr": 3.63}, "method": "Learned potentials made this structure. NEP89 quenched the two films, and PET-MAD relaxed them, and then, with every mass set to 25 u, melted the middle of the stack at 5000 K, held it at 3200 K for 4.5 ps, cooled it to 1400 K in 9 ps and then to 100 K, and relaxed it. r²SCAN in our DFT code at 500 eV (PAW, Γ point, dipole correction) then relaxed it for up to 12 steps, towards 0.12 eV/Å. Atoms tagged 0 stayed where the potentials put them, and those tagged 2 moved as one body. The undoped stacks' and crystalline oxides' values were calculated beforehand in our DFT code, with the same PAW files. A threshold shift is the vacuum step of a blank, which is the same stack with a layer of HfO₂, less this stack's. The learned potential is poor for open 4f shells, so it melted Lu in place of Tm, and only the DFT relaxation tells the two apart. There Tm is trivalent, with its 4f electrons held in the core, so their levels are left out of the gap.", "check_against_measurements": "This method missed its check: for six elements, differences between mean shifts were 0.32 V off, where 0.25 was allowed and predicting no change gives 0.44. That supports a large change's direction, and not its size. The other quantities are unchecked. No measured shift was compared for Tm. No measured shift was compared for Zr.", "limits": "There is no silicon channel, gate metal or fixed charge, and the layer was put at the interface by hand. The potentials have no explicit long-range electrostatics. PET-MAD's energies favour large dipoles more than r²SCAN's do, so it probably exaggerates differences between layers. The slab's free faces can set its gap. The melt's height is fixed by an assumed volume for each oxide, which the added thickness mostly repeats.", "note": "This is one small glass. Its step scatters from glass to glass by 0.6 to 1.2 V, depending on the layer, so only the mean of many is a prediction. A state's shares are as our DFT code divides it among the atoms, and another division would give other shares.", "caution": "Some of these results are doubtful; see the notes after them.", "zero_of_the_shifts": "The blank only adds HfO₂ to HfO₂, which should shift nothing, yet its vacuum step lies 0.26 ± 0.05 V from that of the stack with no layer, for an unknown cause. So the zero of these shifts is unsure by about that much, and those from the blank were mostly more negative than the measured ones. This layer's mean shift is negative from the blank and positive from the stack with no layer, so the calculation doesn't show which way it moves a threshold.", "threshold_shift_of_all_cells_V": {"mean": -0.135, "standard_error": 0.071, "cells": 128, "mean_from_the_stack_with_no_layer": 0.13}, "r2SCAN": {"vacuum_step_hafnia_less_silica_eV": -1.473, "slab_gap_eV": 4.44, "highest_filled_state_shares": {"Si": 0.0, "O": 0.95, "Hf": 0.04, "Zr": 0.0, "Tm": 0.0}, "lowest_empty_state_shares": {"Si": 0.0, "O": 0.4, "Hf": 0.59, "Zr": 0.0, "Tm": 0.0}, "threshold_shift_V": -0.549, "largest_force_left_eV_per_angstrom": 0.09, "dopants": {"Tm": {"effective_coordination_number": 5.28, "oxygen_bond_angstrom": 2.225, "share_of_its_oxygens_on_Si": 0.38, "share_of_its_oxygens_on_Hf": 0.57}, "Zr": {"effective_coordination_number": 5.1, "oxygen_bond_angstrom": 2.08, "share_of_its_oxygens_on_Si": 0.35, "share_of_its_oxygens_on_Hf": 0.65}}, "Si_O_Si_bridges": 42, "oxygens_on_one_Si": 13, "O_O_bonds": 0}, "structure_from_the_learned_potentials": {"cell_angstrom": [10.5, 10.5, 29.0], "elements": "Si O Si O Si O Si Si O O O Si O Si O O O Si O O O O Si O Si O O O O Si O O O O O O Si Si Si Si Si O O O O O Si O O O O O O O O O Si O O O Si Si O O O Si O Si O O Si Si O O Hf Hf O O Hf O Hf O O O O Hf Hf O Hf O Hf O O Hf O O O O O Hf O Hf O O O O Hf O O O O Hf O O Hf O O Hf Hf O O Hf O Hf Hf O Hf O O O Hf O O O Hf O O O O O O Hf Hf O O Zr O O Zr O O Tm Tm Tm O Zr O Tm O O O O O O Zr O", "tags": "0101000011111101111111011001100100101110100001111000001000010100110100101212211221211221122211122111212111112212111122111222121212212212221212221111111111111111111111", "positions_angstrom": [[3.743, 9.258, 7.238], [4.614, 4.812, 10.069], [0.996, 9.025, 6.397], [4.891, 2.474, 11.11], [5.669, 6.847, 7.404], [3.729, 0.395, 7.452], [1.188, 6.043, 6.077], [9.689, 3.949, 5.846], [3.221, 7.902, 16.125], [1.154, 7.334, 10.042], [8.429, 3.779, 13.069], [8.712, 1.28, 9.332], [9.686, 9.335, 12.379], [1.336, 4.006, 10.886], [6.398, 7.084, 8.829], [0.603, 9.819, 18.613], [7.092, 9.788, 12.278], [5.563, 5.601, 11.108], [0.226, 4.488, 9.822], [8.796, 10.423, 10.181], [5.158, 7.07, 11.531], [0.57, 4.175, 14.728], [3.985, 4.706, 6.199], [9.198, 1.29, 12.787], [10.378, 0.245, 13.433], [5.349, 4.508, 5.273], [6.988, 3.467, 7.107], [8.795, 2.482, 10.482], [3.903, 9.52, 12.452], [10.188, 5.199, 8.512], [9.614, 4.097, 7.473], [1.419, 10.485, 12.915], [8.946, 6.193, 8.796], [3.477, 3.138, 6.437], [1.966, 5.341, 11.557], [4.702, 2.614, 8.519], [4.826, 3.101, 12.597], [9.49, 6.198, 16.757], [4.15, 3.26, 9.891], [4.295, 1.884, 7.134], [9.283, 2.795, 12.05], [2.595, 9.152, 6.089], [4.532, 5.652, 7.449], [8.241, 4.316, 5.141], [0.747, 9.041, 8.007], [2.528, 3.199, 10.108], [1.154, 6.766, 11.594], [8.153, 7.993, 10.6], [10.261, 6.513, 12.318], [8.18, 1.117, 6.102], [0.695, 7.567, 5.73], [9.844, 1.242, 8.112], [0.072, 10.287, 5.909], [0.232, 5.026, 5.26], [1.914, 9.726, 10.511], [2.716, 5.594, 5.674], [6.854, 4.629, 5.955], [5.634, 1.477, 6.322], [7.288, 1.22, 8.513], [5.718, 2.361, 13.673], [9.772, 1.103, 6.46], [8.408, 9.399, 11.356], [5.046, 8.304, 6.902], [3.22, 8.6, 8.631], [7.148, 5.546, 10.696], [7.724, 6.724, 9.713], [6.85, 6.189, 6.465], [1.723, 8.668, 9.287], [0.929, 5.877, 7.688], [10.278, 2.436, 5.662], [2.345, 9.439, 12.071], [7.044, 1.832, 7.017], [8.538, 6.81, 17.875], [3.148, 2.957, 21.847], [7.273, 1.148, 17.448], [1.899, 6.449, 23.433], [6.002, 4.703, 23.857], [7.096, 0.86, 19.514], [5.414, 9.854, 19.465], [0.753, 4.7, 23.859], [1.9, 2.951, 23.433], [4.319, 1.018, 20.22], [8.397, 2.95, 21.847], [9.738, 1.227, 20.237], [3.278, 4.427, 15.601], [9.811, 8.199, 22.329], [7.149, 2.951, 23.434], [3.322, 1.744, 15.629], [3.646, 3.016, 19.624], [0.755, 8.2, 23.853], [4.562, 8.203, 22.329], [5.676, 9.953, 22.043], [4.583, 6.209, 17.845], [3.555, 6.349, 19.528], [5.324, 6.801, 14.325], [0.754, 1.202, 23.856], [8.396, 6.454, 21.846], [8.124, 2.941, 17.957], [8.777, 10.323, 17.605], [7.036, 5.425, 13.996], [3.196, 4.705, 23.805], [7.976, 6.875, 19.764], [0.425, 6.448, 22.043], [9.567, 8.16, 20.247], [2.339, 4.468, 19.071], [4.479, 8.137, 20.205], [8.904, 10.018, 19.65], [1.931, 7.265, 18.89], [0.427, 2.952, 22.043], [3.146, 9.95, 21.845], [9.57, 4.432, 20.143], [9.812, 4.699, 22.33], [5.774, 10.078, 17.575], [4.514, 4.68, 20.31], [2.154, 10.452, 19.781], [4.878, 2.83, 18.054], [8.446, 1.205, 23.805], [1.898, 9.95, 23.43], [1.6, 8.314, 17.285], [1.703, 10.047, 16.207], [1.923, 1.846, 19.412], [9.812, 1.202, 22.329], [6.004, 1.201, 23.858], [7.148, 6.452, 23.432], [7.859, 3.395, 19.864], [3.196, 8.201, 23.804], [4.262, 6.176, 15.92], [3.196, 1.203, 23.798], [7.101, 8.658, 19.67], [8.443, 4.702, 23.802], [4.562, 4.703, 22.33], [7.021, 5.102, 19.789], [8.447, 8.202, 23.805], [8.396, 9.953, 21.848], [2.06, 2.907, 14.536], [5.676, 2.952, 22.045], [3.147, 6.452, 21.846], [6.005, 8.204, 23.856], [5.631, 9.706, 14.613], [0.423, 9.95, 22.043], [10.183, 4.83, 17.269], [4.564, 1.201, 22.327], [7.15, 9.952, 23.434], [5.675, 6.454, 22.042], [7.624, 7.235, 13.471], [10.444, 0.433, 16.426], [3.273, 3.21, 13.014], [1.911, 7.905, 12.492], [4.852, 3.052, 16.106], [0.305, 2.345, 17.0], [8.508, 1.608, 15.652], [9.638, 7.667, 13.897], [4.11, 10.187, 16.139], [7.052, 0.795, 14.095], [5.986, 1.422, 15.946], [5.57, 8.453, 13.012], [9.779, 9.837, 14.707], [0.511, 3.489, 18.856], [0.038, 7.364, 16.218], [8.698, 5.612, 15.384], [0.416, 3.134, 11.943], [5.567, 4.637, 12.507], [0.474, 1.514, 14.545], [6.0, 4.7, 15.586], [9.599, 3.44, 15.729], [3.334, 9.809, 18.391]]}, "structure_after_r2SCAN": {"cell_angstrom": [10.5, 10.5, 29.0], "elements": "Si O Si O Si O Si Si O O O Si O Si O O O Si O O O O Si O Si O O O O Si O O O O O O Si Si Si Si Si O O O O O Si O O O O O O O O O Si O O O Si Si O O O Si O Si O O Si Si O O Hf Hf O O Hf O Hf O O O O Hf Hf O Hf O Hf O O Hf O O O O O Hf O Hf O O O O Hf O O O O Hf O O Hf O O Hf Hf O O Hf O Hf Hf O Hf O O O Hf O O O Hf O O O O O O Hf Hf O O Zr O O Zr O O Tm Tm Tm O Zr O Tm O O O O O O Zr O", "tags": "0101000011111101111111011001100100101110100001111000001000010100110100101212211221211221122211122111212111112212111122111222121212212212221212221111111111111111111111", "positions_angstrom": [[3.743, 9.258, 7.238], [4.588, 4.707, 10.089], [0.996, 9.025, 6.397], [4.926, 2.33, 11.062], [5.669, 6.847, 7.404], [3.729, 0.395, 7.452], [1.188, 6.043, 6.077], [9.689, 3.949, 5.846], [3.392, 7.632, 15.993], [1.19, 7.266, 9.988], [8.491, 3.586, 13.06], [8.712, 1.218, 9.315], [9.795, 9.218, 12.28], [1.349, 3.914, 10.836], [6.398, 7.084, 8.829], [0.77, 9.488, 18.472], [7.179, 9.673, 12.238], [5.586, 5.452, 11.098], [0.236, 4.44, 9.795], [8.806, 10.325, 10.106], [5.176, 6.916, 11.513], [0.691, 3.95, 14.649], [3.985, 4.706, 6.199], [9.294, 1.132, 12.716], [10.471, 0.08, 13.355], [5.349, 4.508, 5.273], [6.988, 3.467, 7.107], [8.801, 2.389, 10.475], [3.979, 9.316, 12.429], [10.188, 5.199, 8.512], [9.614, 4.097, 7.473], [1.536, 10.375, 12.895], [8.946, 6.193, 8.796], [3.477, 3.138, 6.437], [2.026, 5.237, 11.488], [4.702, 2.614, 8.519], [4.892, 2.947, 12.553], [9.661, 5.907, 16.629], [4.138, 3.161, 9.904], [4.295, 1.884, 7.134], [9.347, 2.65, 12.015], [2.595, 9.152, 6.089], [4.532, 5.652, 7.449], [8.241, 4.316, 5.141], [0.747, 9.041, 8.007], [2.52, 3.067, 10.079], [1.194, 6.648, 11.513], [8.158, 7.89, 10.616], [10.289, 6.342, 12.189], [8.18, 1.117, 6.102], [0.695, 7.567, 5.73], [9.844, 1.242, 8.112], [0.072, 10.287, 5.909], [0.232, 5.026, 5.26], [1.945, 9.644, 10.523], [2.716, 5.594, 5.674], [6.854, 4.629, 5.955], [5.634, 1.477, 6.322], [7.288, 1.22, 8.513], [5.761, 2.183, 13.633], [9.772, 1.103, 6.46], [8.483, 9.306, 11.304], [5.046, 8.304, 6.902], [3.22, 8.6, 8.631], [7.153, 5.429, 10.627], [7.705, 6.659, 9.703], [6.85, 6.189, 6.465], [1.726, 8.63, 9.275], [0.929, 5.877, 7.688], [10.278, 2.436, 5.662], [2.422, 9.296, 12.055], [7.044, 1.832, 7.017], [8.69, 6.544, 17.714], [3.346, 2.589, 21.684], [7.42, 0.834, 17.336], [2.097, 6.081, 23.27], [6.2, 4.336, 23.694], [7.276, 0.506, 19.392], [5.603, 9.49, 19.328], [0.951, 4.332, 23.697], [2.098, 2.584, 23.27], [4.5, 0.666, 20.063], [8.596, 2.583, 21.684], [9.954, 0.862, 20.081], [3.407, 4.164, 15.523], [10.009, 7.832, 22.166], [7.348, 2.584, 23.271], [3.443, 1.493, 15.536], [3.821, 2.662, 19.474], [0.953, 7.832, 23.69], [4.76, 7.836, 22.166], [5.875, 9.585, 21.881], [4.755, 5.902, 17.722], [3.705, 5.985, 19.387], [5.487, 6.592, 14.26], [0.953, 0.834, 23.693], [8.594, 6.087, 21.684], [8.33, 2.602, 17.867], [8.934, 10.011, 17.463], [7.179, 5.238, 13.936], [3.394, 4.337, 23.642], [8.168, 6.527, 19.613], [0.623, 6.08, 21.881], [9.766, 7.802, 20.086], [2.509, 4.123, 18.938], [4.657, 7.774, 20.049], [9.096, 9.663, 19.492], [2.098, 6.916, 18.726], [0.625, 2.584, 21.88], [3.344, 9.583, 21.682], [9.712, 4.105, 20.011], [10.01, 4.332, 22.167], [5.942, 9.758, 17.448], [4.696, 4.317, 20.152], [2.323, 10.116, 19.647], [5.086, 2.512, 17.936], [8.645, 0.837, 23.642], [2.096, 9.582, 23.267], [1.786, 8.014, 17.158], [1.85, 9.763, 16.074], [2.108, 1.493, 19.232], [10.01, 0.834, 22.166], [6.202, 0.834, 23.696], [7.346, 6.085, 23.269], [7.986, 3.072, 19.738], [3.395, 7.834, 23.641], [4.414, 5.897, 15.812], [3.394, 0.836, 23.635], [7.294, 8.309, 19.522], [8.642, 4.335, 23.639], [4.76, 4.335, 22.167], [7.181, 4.783, 19.622], [8.645, 7.834, 23.642], [8.594, 9.586, 21.685], [2.18, 2.689, 14.484], [5.874, 2.584, 21.882], [3.345, 6.084, 21.684], [6.203, 7.837, 23.693], [5.762, 9.493, 14.532], [0.621, 9.583, 21.88], [10.32, 4.533, 17.165], [4.762, 0.834, 22.165], [7.348, 9.584, 23.271], [5.874, 6.086, 21.879], [7.754, 7.064, 13.42], [10.604, 0.152, 16.336], [3.336, 3.062, 12.946], [1.893, 7.782, 12.467], [4.998, 2.777, 15.986], [0.47, 2.061, 16.876], [8.609, 1.344, 15.562], [9.778, 7.494, 13.817], [4.232, 9.925, 16.042], [7.153, 0.623, 14.004], [6.105, 1.14, 15.858], [5.701, 8.264, 12.968], [9.908, 9.628, 14.614], [0.658, 3.139, 18.737], [0.215, 7.063, 16.085], [8.836, 5.345, 15.283], [0.458, 3.012, 11.88], [5.651, 4.461, 12.468], [0.529, 1.336, 14.489], [6.122, 4.448, 15.483], [9.726, 3.156, 15.612], [3.474, 9.451, 18.248]]}, "notes_on_the_results": {"known_limit": "Where our DFT code holds a lanthanide's 4f shell in the core, it uses pslibrary's PAW files with an added f projector. That projector was set by agreement with VASP, so a repeat in VASP isn't wholly independent. "}, "run_times": ["melt and quench of 2 cells with the learned potential PET-MAD, 64 runs (166 atoms): 2,627 to 6,850 s each on 4 vCPUs (AMD EPYC, Intel Xeon).", "r²SCAN relaxation in our DFT code, 128 runs (166 atoms): 137 to 1,995 s each on 16 vCPUs (AMD EPYC, Intel Xeon).", "HSE06 single point in our DFT code, 4 runs (166 atoms): 693 to 1,357 s each on 16 vCPUs (AMD EPYC, Intel Xeon)."]}